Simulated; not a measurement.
{"material": "rutile TiO₂ with 1 Ge for Ti in 8 formula units, as a (110) film clamped to the lattice of RuO₂", "wanted": "its permittivity, soft modes and gap, as a capacitor's dielectric", "series": ["rutile TiO₂ with 1 M for Ti in 8 formula units, as a (110) film clamped to the lattice of RuO₂: M changes", "rutile TiO₂ with 1 Ge for Ti in 8 formula units, as a (hkl) film clamped to the lattice of RuO₂: the film's plane changes", "rutile TiO₂ with 1 Ge for Ti in 8 formula units, as a (110) film clamped to the lattice of an electrode: the electrode changes"], "method": "Plane-wave PAW DFT in VASP 6.6.1 (a patched build, r10), at 0 K and without spin, in a neutral periodic cell, Ti₇GeO₁₆. It has a cutoff of 600 eV, mostly the GW potentials, a correction for Pulay stress, and 16 k-points, moved a quarter of a step off Γ. The learned potential PET-MAD searched for distortions from 33 shaken starts, and PBEsol relaxed its lowest 2 minima and went on from the lowest. Each functional relaxed the atoms and the lattice itself, and went on downhill wherever a vibration at Γ was unstable, alone or with a strain, whose stiffness was taken from the learned potential. So only distortions with this cell's period were tried. The film is a bulk cell with no surfaces, which can stretch and shear out of its plane. Its strain is counted from the stress-free cell's lattice in the same functional, with the shear that its dopants' order gives it, and is positive in tension. The electrode gives only its lattice, which is relaxed in that functional without spin. The misfit is between the two crystals' lattices, each averaged to its ideal phase's symmetry. Force constants are by central differences: along all 69 directions in PBEsol, and along the soft and polar ones (11 in r²SCAN+rVV10 and 12 in the LDA) in the others, with PBEsol's between the rest. Optical permittivities and Born charges are by perturbation theory, which VASP doesn't have for meta-GGAs. So each permittivity that is labelled r²SCAN+rVV10 has that functional's structure and forces, but PBEsol's optical part and Born charges on that structure. For fields of 1 MV/cm, the atoms are relaxed at fixed strain under the field's forces on their zero-field Born charges, with the symmetry that the field leaves. Gaps are on a finer mesh through Γ. A hybrid's is for the r²SCAN+rVV10 structure, as PBEsol's gap there plus the hybrid's change from it on a coarse mesh. The dielectric-dependent hybrid is PBE0 with its share of exact exchange set to 1 over PBEsol's mean optical permittivity there. In r²SCAN+rVV10 the force on an atom of Ge has a numerical ripple as it crosses the real-space grid. That was measured by sliding the whole crystal rigidly, at one k-point, and taken off the force constants, though some of it remains in the structure and in the values in a field. ", "definitions": "Permittivities are relative and at fixed strain, for one domain with classical ions at 0 K, and have no part from moving walls, hopping defects or carriers. a, b and c are the conventional axes of the ideal rutile structure, as this cell deforms them. Where it shears them, values along a, b and c are along the three perpendicular directions that lie nearest to them. A mean is a third of the trace. A numerical range is for every force constant being 0.1 eV/Å² stiffer or softer, and a permittivity is given as over a value where a direction that carries a dipole is too flat to resolve. The permittivity between two fields is the change in electric displacement over the change in field, each applied to the relaxed cell. An axis's soft mode is the lowest transverse vibration that gives at least a tenth of the ions' permittivity along it, or else the one that gives most. Where several give about a tenth, a slight change in the forces can change which that is. Even with no strain, a film's plane can split equal vibrations, and so their share. A negative frequency is an imaginary one. A polar distortion is one that allows a polarisation which the ions on their ideal sites wouldn't, and may be only a dopant's off-centring. Shifts are from the nearest ideal sites, less the anions' mean shift. Their polarisation has no part from the electrons, and includes that of the atoms that move around a dopant or vacancy, which isn't ferroelectricity. Space groups hold within 0.012 Å, and coordinations are Hoppe's effective ones. A cell's framework is the bonds of the cations on Ti's sites, up to 1.3 times each one's mean length. The cell counts as its phase while it keeps most of the ideal framework's bonds, gains few others, and keeps roughly its shape, so it may be tilted, distorted, or rebuilt around a dopant.", "known_errors": ["Against measurements, where the first method is judged by marks that were set beforehand. In these checks alone, a cell with any polar distortion counts as having a 1/ε of 0, since none of the measured crystals is ferroelectric.", "1/ε of rutile, anatase, SnO₂ and GeO₂ at room temperature, in r²SCAN+rVV10, PBEsol and the LDA: 7 values are off by a mean 27%, 31% and 21%, or with signs −23%, −31% and −19% (mark 20%). That misses.", "1/ε of rutile, titanates and BaZrO₃ under 50 K, in r²SCAN+rVV10, PBEsol and the LDA: 6 values are off by a mean 32%, 49% and 31%, or with signs −27%, −49% and −2.7% (mark 20%). That misses.", "1/ε between undoped oxides or their axes, in r²SCAN+rVV10, PBEsol and the LDA: 20 changes are off by 23%, 24% and 26% of their mean size (mark 50%); the sign is right in 20, 20 and 20 of 20 (mark 80%). That passes. Scored again afterwards, with each polar cell's own permittivity: 20 changes are off by 24%, 26% and 26% of their mean size; the sign is right in 20, 19 and 20 of 20.", "1/ε with doping or alloying, in rutile, perovskites and MgO, where Al in rutile has only a sign, in r²SCAN+rVV10, PBEsol and the LDA: 7 changes are off by 132%, 122% and 136% of their mean size (mark 50%); the sign is right in 8, 5 and 7 of 10 (mark 80%). That misses. Scored again afterwards, with each polar cell's own permittivity: 7 changes are off by 62%, 72% and 63% of their mean size; the sign is right in 8, 6 and 7 of 10.", "Anatase's soft mode under strain, with no measurement on strained rutile, in r²SCAN+rVV10, PBEsol and the LDA: 3 changes are off by 113%, 121% and 62% of their mean size (mark 50%); the sign is right in 3, 3 and 3 of 3 (mark 100%). That misses.", "SrTiO₃'s permittivity between ±1 MV/cm at room temperature, from a fit that is probably extrapolated, and which of two directions in rutile a field lowers more, in r²SCAN+rVV10, PBEsol and the LDA: 1 value is off by 39%, 54% and 17%, or with signs 39%, 54% and 17% (mark 30%); the sign is right in 1, 1 and 1 of 1 (mark 100%). That misses.", "Undoped oxides' soft modes at room temperature, in r²SCAN+rVV10, PBEsol and the LDA: 11 values are off by a mean 17%, 27% and 15%, or with signs −14%, −27% and −9% (mark 15%). That misses.", "Lattice constants from rutile to RuO₂, IrO₂ and SnO₂, in r²SCAN+rVV10, PBEsol and the LDA: 6 changes are off by 10%, 17% and 16% of their mean size (mark 20%); the sign is right in 6, 6 and 6 of 6 (mark 100%). That passes.", "Undoped oxides' lattice constants at room temperature, in r²SCAN+rVV10, PBEsol and the LDA: 12 values are off by a mean 0.2%, 0.3% and 1.2%, or with signs −0.2%, −0.3% and −1.2% (mark 0.5%). That passes.", "Undoped oxides' optical permittivity, which for the first method is PBEsol's on its structure, in r²SCAN+rVV10, PBEsol and the LDA: 7 values are off by a mean 15%, 16% and 15%, or with signs 15%, 16% and 15% (mark 10%). That misses.", "Undoped oxides' gaps, mostly optical ones, in HSE06, the dielectric-dependent hybrid, r²SCAN+rVV10, PBEsol and the LDA: 18 values are off by a mean 8%, 6%, 29%, 42% and 40%, or with signs −2.6%, 3.0%, −29%, −42% and −40% (mark 10%); 11 changes are off by 38%, 20%, 38%, 48% and 43% of their mean size (mark 50%); the sign is right in 10, 11, 10, 9 and 10 of 11 (mark 80%). That passes.", "Undoped rutile TiO₂ is much too soft here. Its permittivity in r²SCAN+rVV10 is about 270 along a and 440 along c, against a measured 90 and 167 at room temperature, and 115 and 251 at 4 K (Samara and Peercy). So it probably turns polar too readily with strain or dopants. In PBEsol even the stress-free crystal distorts, by its vibration at (½, ½, ¼), which the real one doesn't.", "A ferroelectric cell's permittivity is that of one frozen domain. So a dopant or strain that makes it more polar can lower it here, and yet raise it at room temperature, by bringing the Curie point nearer. No such permittivity has a check against measurements.", "A finer k-mesh moved a soft mode's force constant by up to 0.1 eV/Å² in rutile, anatase and SrTiO₃, which is about 3% of a permittivity of 100, and 30% of one of 1,000. Equivalent axes can differ by as much. Four cases were repeated whole on finer meshes, which moved their gaps by under 1%.", "In the first 63 repeats in Quantum ESPRESSO, with other potentials, PBEsol's 1/ε differed by a median 3%. Soft crystals differed more: KTaO₃'s permittivity was about 330 here and 2,500 there, and BaO's 109 and 75.", "A doped cell is one arrangement, and not an average over them. So the arrangement, and the cell's shape, can decide the sign of a change, and of a trend with the share.", "The learned potential slightly favours polar forms. Of the first 135 cells that were searched again from another seed, two ended lower, by 1 and 4 meV per formula unit. "], "doubts": ["Some of these results are doubtful; see the notes after them."], "static_permittivity_normal_to_the_film": {"r²SCAN+rVV10": 206, "PBEsol": 178, "LDA": 197}, "static_permittivity_along_a_b_c": {"r²SCAN+rVV10": [221, 221, 314], "PBEsol": [235, 235, 292], "LDA": [211, 211, 374]}, "mean_static_permittivity": {"r²SCAN+rVV10": 252, "PBEsol": 254, "LDA": 266}, "principal_static_permittivities": {"r²SCAN+rVV10": [190, 235, 330], "PBEsol": [151, 291, 319], "LDA": [190, 226, 382]}, "optical_permittivity_along_a_b_c": {"PBEsol on the r²SCAN+rVV10 structure": [7.11, 7.11, 8.07], "PBEsol": [6.97, 6.97, 7.98], "LDA": [7.13, 7.13, 8.12]}, "normal to the film": {"static_permittivity's_numerical_range": {"r²SCAN+rVV10": [170, 274], "PBEsol": [150, 229], "LDA": [162, 267]}, "permittivity_between_fields_of_±1_MV_per_cm": {"r²SCAN+rVV10": 143, "PBEsol": 144, "LDA": 131}, "polarisation_gained_in_each_field_uC_per_cm2": {"r²SCAN+rVV10": [10.37, 14.85], "PBEsol": [9.08, 16.19], "LDA": [10.23, 12.86]}, "energy_stored_in_each_field_J_per_cm3": {"r²SCAN+rVV10": [4.67, 5.66], "PBEsol": [4.04, 5.21], "LDA": [4.54, 5.38]}}, "soft_mode_along_a_b_c_per_cm": {"r²SCAN+rVV10": [39, 39, 86], "PBEsol": [33, 33, 104], "LDA": [36, 36, 78]}, "its_share_of_the_ions'_permittivity": {"r²SCAN+rVV10": [0.12, 0.12, 0.26], "PBEsol": [0.29, 0.29, 0.8], "LDA": [0.15, 0.15, 0.55]}, "the_cell's_lowest_and_highest_optical_vibration_per_cm": {"PBEsol": [32, 804]}, "gap_eV": {"r²SCAN+rVV10": 2.27, "PBEsol": 1.91, "LDA": 1.87, "HSE06": 3.53, "dielectric-dependent hybrid": 3.17}, "dielectric-dependent_hybrid's_share_of_exact_exchange": 0.135, "space_group": {"r²SCAN+rVV10": "Cm, with a polar distortion", "PBEsol": "Cm, with a polar distortion", "LDA": "Cm, with a polar distortion"}, "a_b_c_A": {"r²SCAN+rVV10": [4.48, 4.48, 3.106], "PBEsol": [4.485, 4.485, 3.094], "LDA": [4.446, 4.446, 3.077]}, "angles_deg": {"r²SCAN+rVV10": [90.1, 90.1, 89.5], "PBEsol": [90.1, 90.1, 89.2], "LDA": [90.1, 90.1, 89.5]}, "volume_per_formula_unit_A3": {"r²SCAN+rVV10": 31.17, "PBEsol": 31.12, "LDA": 30.41}, "mean_polar_shift_of_Ti_along_a_b_c_A": {"r²SCAN+rVV10": [0.005, 0.005, 0.045], "PBEsol": [0.008, 0.008, 0.05], "LDA": [0.003, 0.003, 0.039]}, "polarisation_of_the_ions'_shifts_by_formal_charges_uC_per_cm2": {"r²SCAN+rVV10": 8.4, "PBEsol": 9.4, "LDA": 7.4}, "as_a_film": {"normal_along_a_b_c": [0.71, 0.71, 0.0], "electrode's_a_c_A": {"r²SCAN+rVV10": [4.466, 3.106], "PBEsol": [4.466, 3.094], "LDA": [4.43, 3.077]}, "strain_of_a_c_that_sets_the_plane_percent": {"r²SCAN+rVV10": [-2.15, 5.48], "PBEsol": [-2.4, 5.36], "LDA": [-2.26, 5.53]}, "mean_stress_in_the_plane_GPa": {"r²SCAN+rVV10": 7.9, "PBEsol": 6.3, "LDA": 7.9}, "energy_over_the_stress-free_cell_meV_per_formula_unit": {"r²SCAN+rVV10": 98.9, "PBEsol": 89.0, "LDA": 98.4}}, "what_explains_them_in_r²SCAN+rVV10": {"by_element": {"Ti": {"mean_bond_A": 1.959, "shortest_bond_A": 1.855, "coordination": 5.7, "largest_shift_A": 0.17, "mean_PBEsol_born_charge_along_a_b_c_e": [6.16, 6.16, 7.06]}, "Ge": {"mean_bond_A": 1.918, "shortest_bond_A": 1.898, "coordination": 6.0, "largest_shift_A": 0.01, "mean_PBEsol_born_charge_along_a_b_c_e": [5.01, 5.01, 5.41]}, "O": {"largest_shift_A": 0.09, "mean_PBEsol_born_charge_along_a_b_c_e": [-3.01, -3.01, -3.43]}}, "framework's_bonds": {"ideal": 48, "lost": 0, "new": 0}, "valence_edge": {"over_the_mean_potential_at_the_oxygen_cores_eV": 122.82, "elements'_shares": {"O": 1.0}}, "conduction_edge": {"over_the_mean_potential_at_the_oxygen_cores_eV": 125.09, "elements'_shares": {"Ti": 0.9, "O": 0.07}}}, "changes": {"from": "rutile TiO₂ with 1 Ge for Ti in 8 formula units, as a (110) film at 0% biaxial strain", "1000 over the static permittivity normal to the film": {"r²SCAN+rVV10": -3.8, "PBEsol": -4.6, "LDA": -2.6, "methods_agree_on_the_sign": "yes"}, "1000 over the mean static permittivity": {"r²SCAN+rVV10": -3.4, "PBEsol": -2.3, "LDA": -3.6, "methods_agree_on_the_sign": "yes"}, "the permittivity between fields of ±1 MV/cm normal to the film": {"r²SCAN+rVV10": -73.0, "PBEsol": 30.0, "LDA": -66.0, "methods_agree_on_the_sign": "no"}, "the gap, in eV": {"r²SCAN+rVV10": 0.04, "PBEsol": 0.04, "LDA": 0.07, "HSE06": 0.07, "dielectric-dependent hybrid": 0.04, "methods_agree_on_the_sign": "yes"}}, "r²SCAN+rVV10_structure": {"cell_A": [[4.501, 4.501, -0.016], [4.459, -4.459, 0.0], [-4.478, -0.019, -6.204]], "fractional_positions": {"Ti": "0.4005 0.8753 0.7506; 0.8475 0.3750 0.7500; 0.2334 0.2451 0.4902; 0.6311 0.1253 0.2506; 0.0110 0.9951 0.9902; 0.7571 0.7445 0.4891; 0.4821 0.4968 0.9935", "Ge": "0.1248 0.6256 0.2513", "O": "0.3746 0.1810 0.7526; 0.3746 0.5715 0.7526; 0.0519 0.7448 0.4897; 0.4397 0.7469 0.4938; 0.1253 0.3252 0.2525; 0.1253 0.9273 0.2525; 0.2010 0.5079 0.0158; 0.8768 0.0704 0.7510; 0.8768 0.6806 0.7510; 0.5546 0.2520 0.5040; 0.9436 0.2516 0.5032; 0.6260 0.4296 0.2518; 0.3081 0.0011 0.0021; 0.6966 0.0002 0.0004; 0.6260 0.8221 0.2518; 0.8115 0.5048 0.0097"}}, "notes_on_the_results": {"doubts": ["In r²SCAN+rVV10, PBEsol and the LDA a vibration that carries a dipole is so soft that the static permittivity normal to the film is uncertain by more than 20%.", "The dopants have one of several orientations to the film, the same at every strain. In the stress-free cell, PBEsol's permittivity is 97.4 normal to this plane, and 97.4 to 184 over the planes that are equivalent without dopants or distortions.", "In PBEsol a field of 1 MV/cm seems to switch the cell to another polarisation or form, which may even lie slightly lower, so the permittivity between the fields includes that jump, and may not be reversible.", "In r²SCAN+rVV10, PBEsol and the LDA the cell is polar, so its permittivity may be a frozen ferroelectric's, and far from that at room temperature."]}, "run_times": ["a search with the learned potential PET-MAD, 3 runs (12 to 24 atoms): 31 to 116 s each on 16 vCPUs (AMD EPYC, Intel Xeon).", "PBEsol relaxation in VASP, 7 runs (12 to 24 atoms): 256 to 441 s each on 16 vCPUs (AMD EPYC).", "PBEsol forces on displaced atoms in VASP, 12 runs (24 atoms): 538 to 1,264 s each on 16 vCPUs (AMD EPYC, Intel Xeon).", "r²SCAN+rVV10 relaxation in VASP, 4 runs (12 to 24 atoms): 723 to 2,184 s each on 16 vCPUs (AMD EPYC).", "PBEsol permittivity and Born charges by perturbation theory in VASP, 3 runs (24 atoms): 1,101 to 1,495 s each on 16 vCPUs (AMD EPYC).", "r²SCAN+rVV10 forces on displaced atoms in VASP, 8 runs (24 atoms): 444 to 1,154 s each on 16 vCPUs (AMD EPYC, Intel Xeon).", "r²SCAN+rVV10 forces on a crystal that slides across the grid in VASP, 2 runs (24 atoms): 386 to 543 s each on 16 vCPUs (AMD EPYC, Intel Xeon).", "r²SCAN+rVV10 relaxation under constant forces in VASP, 5 runs (24 atoms): 642 to 1,778 s each on 16 vCPUs (AMD EPYC, Intel Xeon).", "r²SCAN+rVV10 levels on a fine mesh in VASP (24 atoms): 578 s on 16 vCPUs (AMD EPYC).", "PBEsol relaxation under constant forces in VASP, 2 runs (24 atoms): 715 to 985 s each on 16 vCPUs (AMD EPYC).", "PBEsol levels on a fine mesh in VASP, 3 runs (24 atoms): 234 to 315 s each on 16 vCPUs (AMD EPYC).", "LDA relaxation in VASP, 3 runs (12 to 24 atoms): 345 to 507 s each on 16 vCPUs (AMD EPYC).", "LDA forces on displaced atoms in VASP, 5 runs (24 atoms): 195 to 966 s each on 16 vCPUs (AMD EPYC, Intel Xeon).", "LDA permittivity and Born charges by perturbation theory in VASP (24 atoms): 1,144 s on 16 vCPUs (AMD EPYC).", "LDA relaxation under constant forces in VASP, 2 runs (24 atoms): 441 to 660 s each on 16 vCPUs (AMD EPYC).", "LDA levels on a fine mesh in VASP (24 atoms): 267 s on 16 vCPUs (AMD EPYC).", "HSE06 single point in VASP, 2 runs (24 atoms): 470 to 878 s each on 32 vCPUs (AMD EPYC, Intel Xeon).", "dielectric-dependent hybrid single point in VASP (24 atoms): 815 s on 32 vCPUs (AMD EPYC)."]}